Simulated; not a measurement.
{"defect": "a vacancy of In", "place": "6.4 Å into the In₀.₅Ga₀.₅As from interface 2, the lower cation-terminated (001) face of In₀.₅Ga₀.₅As under Al₂O₃", "stack": "Al₂O₃ on cation-terminated In₀.₅Ga₀.₅As(001)", "series": ["the In vacancy in a stack of Al₂O₃ on cation-terminated In₀.₅Ga₀.₅As(001), by its depth at interface 2, the lower cation-terminated (001) face of In₀.₅Ga₀.₅As under Al₂O₃"], "model": "The clean cell has 262 atoms and is 11.8 × 11.7 Å in the plane. It repeats 19 Å of In₀.₅Ga₀.₅As and 13 Å of amorphous Al₂O₃, with no vacuum. The cell is a periodic stack of 19 Å of In₀.₅Ga₀.₅As(001), at its own r²SCAN lattice in the plane, and 13 Å of amorphous Al₂O₃, of about 3.2 g/cm³. The alloy is ordered, with In and Ga in alternate planes that are normal to the interface. The channel's two faces have 19 In–O, 14 Ga–O and 2 Ga–H bonds. The film has just enough oxygen to close every shell. The learned potentials NEP89 and PET-MAD melted the film and cooled it over about 140 ps, with restraints that kept the faces' chosen bonds, the layers and a small dipole, and kept it from crystallising. It was chosen from several such quenches for a clean gap and a weak field in the channel, in r²SCAN. r²SCAN made and undid 12 defects in it, to let it settle, and relaxed its atoms and its period. A real interface has many local structures, and this is only one model. The disorder of so small a cell leaves a built-in field of about 0.5 V/nm in the film, in HSE06, which shifts its levels with depth.", "method": "Plane-wave PAW DFT in our DFT code, with waves that fade out about a cutoff of 510 eV and end at 561, the one k-point (¼, ¼, ¼) and 0.01 eV of Gaussian smearing. The meta-GGA r²SCAN and the screened hybrid HSE06 each relaxed all the atoms, at a fixed lattice. The learned potential PET-MAD, which knows no charge, relaxed 70 starts near this site and proposed 32 forms. Rough neutral single points, and then the relaxed states' orbitals, suggested which charges could be stable with the Fermi level between about -0.2 and 1.2 eV on HSE06's scale below. No charge past ±4 was tried, nor past ±2 in a cell that differs from the clean one only by an O atom or an added H. r²SCAN relaxed the likeliest forms, and some that were built by rule, with the charge +4, +3, +2, +1, 0, −1, −2 or −3. In each charge that it held, it also relaxed any new form among the lowest two that another learned potential found from those forms and 32 or more distortions. That search had two rounds, whose starts and forms are counted together, repeats included. The second had more and other distortions, and handed up to twice as many forms to r²SCAN. HSE06 relaxed the lowest of them and further starts, with the charge +3, +2, +1, 0, −1, −2 or −3. Each charge's lowest state was then solved again, in every functional, with a free spin and a search for lower electronic states. A charge counts only if it stays at the defect. Its periodic images are removed by this study's own solution of Komsa and Pasquarello's model, with a Gaussian charge and a fitted dipole between layers of calculated permittivity, lined up at the far atoms. As a check, HSE06 relaxed each state again in a cell of twice the area, without that search. A layer's band edges are calculated apart, in the same functional on a k-mesh, and lined up by the potential at its inner atoms. They are the bulk material's, and lack a thin layer's confinement, though a monolayer's are those of the lone sheet. A crystal's have r²SCAN's shift from spin–orbit coupling, which nothing else has, and a glass's lie in the tails of its bands. No energy has vibrations or temperature.", "known_errors": "Against 10 measured levels of dangling bonds at Si and SiC under SiO₂, HSE06 was 0.58 eV off on average (28% of the gap). That failed our check, as it did no better between like cases than predicting no change. On Si its +1/0 levels were on average 0.31 eV too low (28%), and its 0/−1 levels 0.13 eV too high (12%). On SiC those of a C adatom over a second-layer C, which may not be the measured centre, were 2.01 eV too high (62%). Against 46 measured levels of main-group defects in bulk crystals, placed in the middle of such stacks' channels, HSE06 gave a value for 43, and was 0.13 eV off on average (7% of the gap). That missed our marks, but beat predicting no change between like cases. Against 24 measured levels of transition metals placed likewise, HSE06 was 0.18 eV off on average (13% of the gap). That passed our check. Against 9 measured levels in insulators, which are less surely assigned, HSE06 gave a value for 7, and was 0.54 eV off on average (8% of the insulator's calculated gap), mostly too low. That missed our marks, but beat predicting no change between like cases. Against 36 measured valence offsets at insulators, HSE06 was 0.73 eV off on average (36% of their size), mostly too low. That missed our marks, but beat predicting no change between like cases. HSE06's isotropic hyperfine couplings were a median of 22% from 9 measured ones. That missed our marks, but beat predicting no change between like cases. This stack's HSE06 barrier for holes from In₀.₅Ga₀.₅As into amorphous Al₂O₃, as a mean over its interfaces, is 0.50 eV (19%) under one laboratory's measurement. This stack's HSE06 barrier for electrons from the valence edge of In₀.₅Ga₀.₅As into amorphous Al₂O₃, as a mean over its interfaces, is 0.08 eV (2%) under the median of 2 laboratories' measurements. A 4×4 k-mesh moved r²SCAN's formation energies of seven defects by up to 0.03 eV (about 1%) in a stack on Si that is 12 Å wide, and a Si vacancy's by 0.18 eV (about 5%) in one of 11 Å. The search for forms had one round unless the method says two, and it can miss a lower one, above all in a glass. After one round, a harder search put some charge over 0.1 eV lower in r²SCAN in 18 of 70 random defects, by 0.55 eV on average (19% of those formation energies) and up to 1.3. After two, a third round did so in 8 of 50 others, by 0.47 eV on average (23% of those formation energies) and up to 1.0. A state with fewer than two unpaired electrons had our DFT code's light search for lower electronic states, and its standard one lowered none of 180 such states. In 139 defects, VASP's r²SCAN levels on the same structures differed by 0.02 eV on average (0.8% of the first layer's HSE06 gap).", "notes": ["In HSE06's charge +3, +2, +1 and 0 a neighbouring As has moved into the vacant site and left its own, which makes another defect. So a level between such a charge and another joins two different defects.", "At a level outside the gap of In₀.₅Ga₀.₅As, one of the two charges would in time give its carrier to those bands. It stays at the defect here, since this thin cell's gap is wider or its own atoms hold it.", "In r²SCAN charge −1 has another spin than in HSE06."], "conventions": "Edges, levels and orbitals count from each functional's own valence edge of In₀.₅Ga₀.₅As, where that layer comes nearest to the defect. A formation energy has the Fermi level there, and exchanges atoms with tetragonal In. A solid element has its r²SCAN structure, a dense k-mesh, and no spin unless it's Cr, Mn, Fe, Co or Ni. A hybrid's energy for a metal is a doubtful zero, as the program often warned there of an unstable state, and its search lowered Co and Ni by 0.1 to 0.3 eV an atom. Atoms keep their numbers in the clean stack. The near atoms' places count from the defect's centre, with z across the layers. Each is at its periodic image nearest that, so a bond may cross the cell's edge. An IAO charge is an atom's charge in our DFT code's intrinsic atomic orbitals. A distortion includes any shift of whole layers against each other, which so small a cell can exaggerate.", "the_site_in_the_clean_stack_in_HSE06": {"atoms": [{"atom": "In33", "bonds_angstrom": ["As 2.617", "As 2.621", "As 2.623", "As 2.630"], "bond_angles_degrees": [102.9, 106.1, 109.6, 111.1, 112.4, 114.9], "iao_charge": 0.25}], "distances_between_its_neighbours_angstrom": [4.1, 4.2, 4.28, 4.33, 4.36, 4.42]}, "band_edges_eV": {"HSE06": {"In₀.₅Ga₀.₅As": {"valence": 0.0, "conduction": 0.52}, "amorphous Al₂O₃": {"valence": -1.89, "conduction": 3.55}}, "HISS": {"In₀.₅Ga₀.₅As": {"valence": 0.0, "conduction": 0.84}, "amorphous Al₂O₃": {"valence": -2.37, "conduction": 4.13}}, "TASK": {"In₀.₅Ga₀.₅As": {"valence": 0.0, "conduction": 0.83}, "amorphous Al₂O₃": {"valence": -1.41, "conduction": 4.71}}, "r²SCAN": {"In₀.₅Ga₀.₅As": {"valence": 0.0, "conduction": 0.19}, "amorphous Al₂O₃": {"valence": -1.28, "conduction": 3.09}}, "G₀W₀ from HSE06, in the bulk crystal, on HSE06's scale, with no like correction to the defect's levels": {"known_error": "G₀W₀'s edges aren't shown to be better than the hybrids'. It has no vertex terms or vibrations, its gap of Si is 1.41 eV, or 26% over the 1.12 measured at room temperature, and a start from r²SCAN made seven crystals' gaps 6 to 15% narrower.", "In₀.₅Ga₀.₅As": {"valence": -0.53, "conduction": 0.14}}}, "lowest held charges as the Fermi level rises through the gap of In₀.₅Ga₀.₅As": {"HSE06": ["+3", "+1", "−2"], "HISS": ["+3", "+1", "−2"], "TASK": ["+1", "−1", "−2", "−3"], "r²SCAN": ["+1"]}, "charge_transition_levels": [{"charges": "+3/+2", "eV": {"HSE06": 0.64, "HISS": 0.8, "TASK": 0.41, "r²SCAN": 0.38}, "against In₀.₅Ga₀.₅As": {"over the conduction edge": ["HSE06", "r²SCAN"], "in the gap": ["HISS", "TASK"]}, "in_HSE06": {"both_charges_can_be_the_lowest": false, "mass_weighted_distortion_angstrom_root_u": 32.9, "note": "The two charges differ in their bonds, so the distortion and any relaxation energy include that rebonding, which may have a barrier.", "from the edges of In₀.₅Ga₀.₅As, eV": {"over_valence": 0.64, "under_conduction": -0.12}, "from the edges of amorphous Al₂O₃, eV": {"over_valence": 2.53, "under_conduction": 2.91}, "at the fixed atoms of charge +2": {"vertical_level_eV": -0.35}, "eV in a cell of twice the area": 0.56}}, {"charges": "+3/+1", "eV": {"HSE06": 0.18, "HISS": 0.38, "TASK": -0.09, "r²SCAN": -0.05}, "against In₀.₅Ga₀.₅As": {"in the gap": ["HSE06", "HISS"], "under the valence edge": ["TASK", "r²SCAN"]}, "in_HSE06": {"both_charges_can_be_the_lowest": true, "mass_weighted_distortion_angstrom_root_u": 35.5, "note": "The two charges differ in their bonds, so the distortion and any relaxation energy include that rebonding, which may have a barrier.", "from the edges of In₀.₅Ga₀.₅As, eV": {"over_valence": 0.18, "under_conduction": 0.34}, "from the edges of amorphous Al₂O₃, eV": {"over_valence": 2.07, "under_conduction": 3.37}, "eV in a cell of twice the area": 0.17}}, {"charges": "+2/+1", "eV": {"HSE06": -0.29, "HISS": -0.04, "TASK": -0.59, "r²SCAN": -0.48}, "against In₀.₅Ga₀.₅As": {"under the valence edge": ["HSE06", "HISS", "TASK", "r²SCAN"]}, "in_HSE06": {"both_charges_can_be_the_lowest": false, "mass_weighted_distortion_angstrom_root_u": 11.6, "note": "The two charges differ in their bonds, so the distortion and any relaxation energy include that rebonding, which may have a barrier.", "from the edges of In₀.₅Ga₀.₅As, eV": {"over_valence": -0.29, "under_conduction": 0.8}, "from the edges of amorphous Al₂O₃, eV": {"over_valence": 1.61, "under_conduction": 3.83}, "at the fixed atoms of charge +2": {"vertical_level_eV": 0.34, "relaxation_energy_eV": 0.63}, "eV in a cell of twice the area": -0.21}}, {"charges": "+1/0", "eV": {"HSE06": 0.71, "HISS": 0.94, "TASK": 0.62, "r²SCAN": 0.43}, "against In₀.₅Ga₀.₅As": {"over the conduction edge": ["HSE06", "HISS", "r²SCAN"], "in the gap": ["TASK"]}, "in_HSE06": {"both_charges_can_be_the_lowest": false, "mass_weighted_distortion_angstrom_root_u": 7.6, "from the edges of In₀.₅Ga₀.₅As, eV": {"over_valence": 0.71, "under_conduction": -0.19}, "from the edges of amorphous Al₂O₃, eV": {"over_valence": 2.6, "under_conduction": 2.84}, "at the fixed atoms of charge +1": {"vertical_level_eV": 0.96, "relaxation_energy_eV": 0.25}, "at the fixed atoms of charge 0": {"vertical_level_eV": 0.22, "relaxation_energy_eV": 0.48}, "eV in a cell of twice the area": 0.71}}, {"charges": "+1/−2", "eV": {"HSE06": 0.46, "HISS": 0.58, "TASK": 0.25, "r²SCAN": 0.19}, "against In₀.₅Ga₀.₅As": {"in the gap": ["HSE06", "HISS", "TASK", "r²SCAN"]}, "in_HSE06": {"both_charges_can_be_the_lowest": true, "mass_weighted_distortion_angstrom_root_u": 23.6, "note": "The two charges differ in their bonds, so the distortion and any relaxation energy include that rebonding, which may have a barrier.", "from the edges of In₀.₅Ga₀.₅As, eV": {"over_valence": 0.46, "under_conduction": 0.06}, "from the edges of amorphous Al₂O₃, eV": {"over_valence": 2.35, "under_conduction": 3.09}, "eV in a cell of twice the area": 0.42}}, {"charges": "0/−1", "eV": {"HSE06": 0.3, "HISS": 0.4, "TASK": -0.14, "r²SCAN": 0.01}, "against In₀.₅Ga₀.₅As": {"in the gap": ["HSE06", "HISS", "r²SCAN"], "under the valence edge": ["TASK"]}, "in_HSE06": {"both_charges_can_be_the_lowest": false, "mass_weighted_distortion_angstrom_root_u": 25.8, "note": "The two charges differ in their bonds, so the distortion and any relaxation energy include that rebonding, which may have a barrier.", "from the edges of In₀.₅Ga₀.₅As, eV": {"over_valence": 0.3, "under_conduction": 0.22}, "from the edges of amorphous Al₂O₃, eV": {"over_valence": 2.19, "under_conduction": 3.24}, "at the fixed atoms of charge 0": {"vertical_level_eV": 0.81, "relaxation_energy_eV": 0.51}, "at the fixed atoms of charge −1": {"vertical_level_eV": -0.16, "relaxation_energy_eV": 0.47}, "eV in a cell of twice the area": 0.22}}, {"charges": "−1/−2", "eV": {"HSE06": 0.36, "HISS": 0.41, "TASK": 0.27, "r²SCAN": 0.15}, "against In₀.₅Ga₀.₅As": {"in the gap": ["HSE06", "HISS", "TASK", "r²SCAN"]}, "in_HSE06": {"both_charges_can_be_the_lowest": false, "note": "The two charges differ in their bonds, so the distortion and any relaxation energy include that rebonding, which may have a barrier.", "from the edges of In₀.₅Ga₀.₅As, eV": {"over_valence": 0.36, "under_conduction": 0.16}, "from the edges of amorphous Al₂O₃, eV": {"over_valence": 2.25, "under_conduction": 3.19}, "at the fixed atoms of charge −1": {"vertical_level_eV": 0.78, "relaxation_energy_eV": 0.42}, "at the fixed atoms of charge −2": {"vertical_level_eV": 0.09, "relaxation_energy_eV": 0.27}, "eV in a cell of twice the area": 0.35}}, {"charges": "−2/−3", "eV": {"HSE06": 0.71, "HISS": 0.92, "TASK": 0.7, "r²SCAN": 0.52}, "against In₀.₅Ga₀.₅As": {"over the conduction edge": ["HSE06", "HISS", "r²SCAN"], "in the gap": ["TASK"]}, "in_HSE06": {"both_charges_can_be_the_lowest": true, "mass_weighted_distortion_angstrom_root_u": 4.3, "from the edges of In₀.₅Ga₀.₅As, eV": {"over_valence": 0.71, "under_conduction": -0.19}, "from the edges of amorphous Al₂O₃, eV": {"over_valence": 2.6, "under_conduction": 2.84}, "at the fixed atoms of charge −2": {"vertical_level_eV": 0.96, "relaxation_energy_eV": 0.25}, "at the fixed atoms of charge −3": {"vertical_level_eV": 0.5, "relaxation_energy_eV": 0.21}, "eV in a cell of twice the area": 0.64}}], "U = E(q+1) + E(q−1) − 2E(q), in eV, by q": {"+2": {"HSE06": -0.93, "HISS": -0.85, "TASK": -1.0, "r²SCAN": -0.86}, "+1": {"HSE06": 0.99, "HISS": 0.99, "TASK": 1.21, "r²SCAN": 0.91}, "0": {"HSE06": -0.4, "HISS": -0.55, "TASK": -0.76, "r²SCAN": -0.42}, "−1": {"HSE06": 0.06, "HISS": 0.01, "TASK": 0.42, "r²SCAN": 0.15}, "−2": {"HSE06": 0.35, "HISS": 0.5, "TASK": 0.43, "r²SCAN": 0.37}}, "charge_states": [{"charge": "+3", "formation_energy_eV": {"HSE06": 2.51, "HISS": 2.61, "r²SCAN": 3.24}, "in_HSE06": {"net_spin_moment_mu_B": 0, "atoms": [{"atom": "As27", "bonds_angstrom": {"As30": 2.468, "Ga18": 2.485, "Ga36": 2.502, "In19": 2.672}, "bond_angles_degrees": [103.4, 104.7, 106.3, 109.4, 112.8, 119.2], "iao_charge": -0.03, "iao_charge_in_the_clean_stack": -0.17}, {"atom": "As48", "bonds_angstrom": {"As30": 2.503, "Ga54": 2.548, "Ga40": 2.553, "In51": 2.657}, "bond_angles_degrees": [106.0, 107.4, 110.0, 110.3, 110.4, 112.8], "iao_charge": -0.05, "iao_charge_in_the_clean_stack": -0.17}, {"atom": "As41", "bonds_angstrom": {"As30": 2.482, "Ga50": 2.538, "Ga34": 2.55, "In49": 2.668}, "bond_angles_degrees": [105.8, 106.3, 107.4, 107.5, 112.2, 116.9], "iao_charge": -0.05, "iao_charge_in_the_clean_stack": -0.17}, {"atom": "As30", "bonds_angstrom": {"As27": 2.468, "As41": 2.482, "As48": 2.503}, "bond_angles_degrees": [102.2, 103.3, 107.1], "iao_charge": 0.1, "iao_charge_in_the_clean_stack": -0.17}, {"atom": "In17", "bonds_angstrom": {"As9": 2.533, "As14": 2.556, "As25": 2.67}, "bond_angles_degrees": [105.4, 117.3, 137.2], "iao_charge": 0.49, "iao_charge_in_the_clean_stack": 0.28}, {"atom": "Ga22", "bonds_angstrom": {"As16": 2.345, "As31": 2.453, "As13": 2.453}, "bond_angles_degrees": [116.6, 117.4, 121.8], "iao_charge": 0.26, "iao_charge_in_the_clean_stack": 0.12}, {"atom": "Ga38", "bonds_angstrom": {"As45": 2.407, "As46": 2.408, "As29": 2.426}, "bond_angles_degrees": [118.0, 118.1, 120.3], "iao_charge": 0.24, "iao_charge_in_the_clean_stack": 0.1}], "distances_across_the_defect_angstrom": {"As27–As30": 2.47, "As41–As30": 2.48, "As48–As30": 2.5, "As27–As41": 3.85, "As27–As48": 3.9, "As48–As41": 4.01}, "new_bonds_angstrom": {"Ga8–O175": 2.12, "As27–As30": 2.47, "As30–As41": 2.48, "As30–As48": 2.5, "O165–Al213": 2.09, "Al220–O228": 1.99}, "broken_bonds_angstrom": {"In17–As30": 4.86, "Ga22–As30": 4.61, "As30–Ga38": 4.53}, "largest_move_of_a_host_atom_angstrom": {"within 5 Å": 2.54, "beyond": 0.57}, "included_correction_for_periodic_images_eV": 0.19, "near_atoms_angstrom": {"As30": [-0.02, 0.02, -0.09], "As41": [1.54, 1.25, 1.39], "As48": [-1.4, -1.47, 1.36], "As27": [1.49, -1.55, -1.24], "Ga18": [2.91, -0.07, -2.65], "In49": [0.01, 2.8, 2.93], "Ga34": [2.91, 2.83, -0.07], "Ga54": [-2.84, -0.06, 2.93], "In19": [-0.08, -2.9, -2.93], "Ga40": [-2.88, -2.98, -0.07], "Ga50": [3.0, -0.14, 2.93], "In51": [0.07, -3.04, 2.92], "Ga36": [2.96, -3.05, 0.12], "Ga38": [-3.25, 3.17, 0.31], "Ga22": [-3.23, -0.35, -3.38], "As45": [-4.3, 1.33, 1.46], "As9": [1.63, 1.1, -4.33], "As25": [1.6, 4.26, -1.65], "As46": [-1.51, 4.37, 1.45], "As31": [-4.31, -1.58, -1.56], "In17": [0.33, 3.2, -3.75], "As16": [-1.49, -1.42, -4.53], "As29": [-4.4, 4.28, -1.52], "As13": [-4.38, 1.46, -4.58], "As14": [-1.78, 4.39, -4.56]}}, "change of HSE06's formation energy in a cell of twice the area, eV": 0.14, "higher_forms_without_the_electronic_search": {"r²SCAN": [{"eV_higher": 0.2, "net_spin_moment_mu_B": 0, "new_bonds_angstrom": {"In3–O118": 2.46, "Ga8–O175": 2.05, "As27–As30": 2.5, "As27–As41": 2.53, "As27–As48": 2.49, "Al220–O228": 1.96}, "broken_bonds_angstrom": {"Ga18–As27": 4.4, "In19–As27": 4.44, "As27–Ga36": 4.55}}, {"eV_higher": 0.28, "net_spin_moment_mu_B": 0, "new_bonds_angstrom": {"Ga8–O175": 2.12, "As27–As41": 2.52, "As30–As41": 2.51, "As41–As48": 2.48, "Al220–O228": 1.97}, "broken_bonds_angstrom": {"Ga34–As41": 4.62, "As41–In49": 4.3, "As41–Ga50": 4.61}}]}}, {"charge": "+2", "formation_energy_eV": {"HSE06": 3.15, "HISS": 3.41, "r²SCAN": 3.62}, "in_HSE06": {"net_spin_moment_mu_B": 1, "atoms": [{"atom": "As27", "bonds_angstrom": {"As48": 2.493, "Ga18": 2.507, "Ga36": 2.51, "In19": 2.651}, "bond_angles_degrees": [105.0, 106.5, 108.5, 109.9, 112.7, 113.7], "iao_charge": -0.05, "iao_charge_in_the_clean_stack": -0.17}, {"atom": "As48", "bonds_angstrom": {"As41": 2.481, "As27": 2.493, "As30": 2.565}, "bond_angles_degrees": [100.8, 104.8, 107.5], "iao_charge": 0.12, "iao_charge_in_the_clean_stack": -0.17}, {"atom": "As41", "bonds_angstrom": {"As48": 2.481, "Ga34": 2.519, "Ga50": 2.539, "In49": 2.662}, "bond_angles_degrees": [104.7, 105.7, 107.1, 109.0, 112.1, 117.3], "iao_charge": -0.05, "iao_charge_in_the_clean_stack": -0.17}, {"atom": "As30", "bonds_angstrom": {"Ga38": 2.505, "Ga22": 2.518, "As48": 2.565, "In17": 2.68}, "bond_angles_degrees": [101.9, 109.2, 109.9, 110.4, 111.1, 114.1], "iao_charge": -0.06, "iao_charge_in_the_clean_stack": -0.17}, {"atom": "In51", "bonds_angstrom": {"As59": 2.642, "As64": 2.655, "As43": 2.655}, "bond_angles_degrees": [100.7, 106.0, 106.9], "iao_charge": 0.13, "iao_charge_in_the_clean_stack": 0.24}, {"atom": "Ga40", "bonds_angstrom": {"As32": 2.41, "As47": 2.422, "As31": 2.427}, "bond_angles_degrees": [114.6, 118.4, 120.6], "iao_charge": 0.22, "iao_charge_in_the_clean_stack": 0.11}, {"atom": "Ga54", "bonds_angstrom": {"As62": 2.407, "As63": 2.415, "As45": 2.427}, "bond_angles_degrees": [116.2, 118.0, 119.0], "iao_charge": 0.2, "iao_charge_in_the_clean_stack": 0.11}], "distances_across_the_defect_angstrom": {"As48–As41": 2.48, "As27–As48": 2.49, "As48–As30": 2.56, "As27–As41": 3.83, "As41–As30": 4.0, "As27–As30": 4.08}, "new_bonds_angstrom": {"As27–As48": 2.49, "As30–As48": 2.56, "As41–As48": 2.48}, "broken_bonds_angstrom": {"Ga40–As48": 4.53, "As48–In51": 3.76, "As48–Ga54": 4.45}, "largest_move_of_a_host_atom_angstrom": {"within 5 Å": 2.46, "beyond": 0.12}, "hirshfeld_spins": {"In51": 0.34, "As64": 0.07, "Ga54": 0.05}, "hyperfine_couplings_MHz": [{"atom": "In51", "isotope": "In-115", "isotropic": 2089.2, "principal_values": [1990.4, 1994.2, 2283.0]}, {"atom": "As48", "isotope": "As-75", "isotropic": 692.5, "principal_values": [674.5, 700.5, 702.4]}, {"atom": "As30", "isotope": "As-75", "isotropic": 100.6, "principal_values": [83.1, 84.0, 134.8]}, {"atom": "As64", "isotope": "As-75", "isotropic": 59.7, "principal_values": [35.9, 38.5, 104.9]}], "localised_orbitals": [{"eV": -0.36, "spin": "up", "filling": 1.0, "share_on_the_near_atoms": 0.52, "largest_shares": {"In51": 0.27, "As64": 0.07, "As59": 0.05, "As48": 0.05}}, {"eV": 0.32, "spin": "down", "filling": 0.0, "share_on_the_near_atoms": 0.56, "largest_shares": {"In51": 0.21, "Ga54": 0.07, "As48": 0.06, "Ga40": 0.06}}, {"eV": 0.91, "spin": "up", "filling": 0.0, "share_on_the_near_atoms": 0.48, "largest_shares": {"As48": 0.12, "Ga40": 0.07, "As30": 0.06, "In39": 0.04}}], "included_correction_for_periodic_images_eV": 0.19, "near_atoms_angstrom": {"As48": [-0.01, -0.14, 0.15], "As30": [-1.39, 1.4, -1.36], "As41": [1.56, 1.38, 1.33], "As27": [1.57, -1.4, -1.31], "In51": [-0.13, -2.83, 2.77], "Ga22": [-2.77, 0.0, -2.93], "Ga38": [-2.88, 2.86, 0.04], "In19": [0.03, -2.9, -2.86], "Ga18": [2.98, 0.07, -2.78], "In49": [0.01, 2.87, 2.89], "Ga50": [2.94, -0.06, 2.91], "Ga34": [3.0, 2.88, -0.08], "Ga36": [2.94, -2.98, 0.07], "In17": [0.07, 2.87, -3.06], "Ga54": [-3.16, 0.21, 3.27], "Ga40": [-3.17, -3.35, -0.31], "As45": [-4.28, 1.38, 1.47], "As31": [-4.23, -1.53, -1.52], "As59": [1.54, -1.5, 4.33], "As43": [1.55, -4.43, 1.49], "As62": [-1.51, 1.47, 4.49], "As32": [-1.53, -4.58, -1.57], "As64": [-1.58, -4.4, 4.34], "As63": [-4.33, -1.56, 4.43], "As47": [-4.36, -4.49, 1.47]}}, "change of HSE06's formation energy in a cell of twice the area, eV": 0.05, "higher_forms_without_the_electronic_search": {"r²SCAN": [{"eV_higher": 0.11, "net_spin_moment_mu_B": 1, "new_bonds_angstrom": {"As27–As30": 2.48, "As30–As41": 2.49, "As30–As48": 2.53}, "broken_bonds_angstrom": {"In17–As30": 3.85, "Ga22–As30": 4.58, "As30–Ga38": 4.46}}]}}, {"charge": "+1", "formation_energy_eV": {"HSE06": 2.87, "HISS": 3.37, "r²SCAN": 3.13}, "in_HSE06": {"net_spin_moment_mu_B": 0, "atoms": [{"atom": "As27", "bonds_angstrom": {"As48": 2.493, "Ga18": 2.504, "Ga36": 2.522, "In19": 2.656}, "bond_angles_degrees": [104.8, 105.1, 110.0, 110.4, 112.7, 113.3], "iao_charge": -0.05, "iao_charge_in_the_clean_stack": -0.17}, {"atom": "As48", "bonds_angstrom": {"As41": 2.467, "As27": 2.493, "As30": 2.537}, "bond_angles_degrees": [101.4, 105.2, 108.6], "iao_charge": 0.12, "iao_charge_in_the_clean_stack": -0.17}, {"atom": "As41", "bonds_angstrom": {"As48": 2.467, "Ga34": 2.51, "Ga50": 2.539, "In49": 2.668}, "bond_angles_degrees": [103.7, 104.7, 105.9, 110.5, 113.9, 117.2], "iao_charge": -0.06, "iao_charge_in_the_clean_stack": -0.17}, {"atom": "As30", "bonds_angstrom": {"Ga38": 2.519, "Ga22": 2.522, "As48": 2.537, "In17": 2.681}, "bond_angles_degrees": [103.7, 107.7, 109.8, 110.0, 111.7, 113.7], "iao_charge": -0.06, "iao_charge_in_the_clean_stack": -0.17}, {"atom": "Ga40", "bonds_angstrom": {"As32": 2.502, "As47": 2.505, "As31": 2.598, "In51": 2.966}, "bond_angles_degrees": [98.3, 100.0, 103.1, 103.9, 107.6, 141.2], "iao_charge": 0.01, "iao_charge_in_the_clean_stack": 0.11}, {"atom": "In51", "bonds_angstrom": {"As64": 2.698, "As43": 2.701, "As59": 2.842, "Ga40": 2.966}, "bond_angles_degrees": [87.8, 93.3, 101.5, 102.4, 105.3, 157.4], "iao_charge": 0.14, "iao_charge_in_the_clean_stack": 0.24}, {"atom": "Ga54", "bonds_angstrom": {"As62": 2.406, "As63": 2.415, "As45": 2.416}, "bond_angles_degrees": [116.2, 118.5, 120.4], "iao_charge": 0.21, "iao_charge_in_the_clean_stack": 0.11}], "distances_across_the_defect_angstrom": {"As48–As41": 2.47, "As27–As48": 2.49, "As48–As30": 2.54, "As27–As41": 3.84, "As41–As30": 3.98, "As27–As30": 4.08}, "new_bonds_angstrom": {"As27–As48": 2.49, "As30–As48": 2.54, "Ga40–In51": 2.97, "As41–As48": 2.47}, "broken_bonds_angstrom": {"Ga40–As48": 4.0, "As48–In51": 3.62, "As48–Ga54": 4.55}, "largest_move_of_a_host_atom_angstrom": {"within 5 Å": 2.53, "beyond": 0.23}, "localised_orbitals": [{"eV": 0.91, "spin": "both", "filling": 0.0, "share_on_the_near_atoms": 0.47, "largest_shares": {"As48": 0.08, "Ga40": 0.07, "In51": 0.07, "As30": 0.06}}], "included_correction_for_periodic_images_eV": 0.05, "near_atoms_angstrom": {"As48": [0.03, -0.08, 0.13], "As30": [-1.36, 1.44, -1.35], "As27": [1.6, -1.37, -1.32], "As41": [1.58, 1.42, 1.32], "In51": [-0.53, -2.87, 2.36], "Ga22": [-2.77, -0.02, -2.85], "Ga40": [-2.62, -3.07, 0.26], "In19": [0.04, -2.92, -2.81], "Ga38": [-2.85, 2.9, 0.07], "In49": [-0.02, 2.89, 2.87], "Ga50": [2.87, -0.1, 2.89], "Ga18": [3.03, 0.08, -2.77], "Ga36": [2.95, -2.97, 0.09], "Ga34": [3.05, 2.9, -0.08], "In17": [0.09, 2.9, -3.07], "As31": [-4.04, -1.59, -1.33], "As59": [1.31, -1.6, 4.11], "Ga54": [-3.23, 0.26, 3.29], "As45": [-4.31, 1.43, 1.47], "As43": [1.51, -4.4, 1.48], "As62": [-1.54, 1.48, 4.49], "As32": [-1.54, -4.52, -1.47], "As64": [-1.59, -4.39, 4.32], "As47": [-4.31, -4.46, 1.47], "As63": [-4.36, -1.55, 4.42]}}, "change of HSE06's formation energy in a cell of twice the area, eV": 0.13, "higher_forms_without_the_electronic_search": {"HSE06": [{"eV_higher": 0.15, "net_spin_moment_mu_B": 0, "new_bonds_angstrom": {"As27–As48": 2.49, "As30–As48": 2.54, "As41–As48": 2.48, "In51–Ga54": 3.05}, "broken_bonds_angstrom": {"Ga40–As48": 4.6, "As48–In51": 3.62, "As48–Ga54": 3.97}}], "r²SCAN": [{"eV_higher": 0.07, "net_spin_moment_mu_B": 0, "new_bonds_angstrom": {"In19–Ga36": 2.88, "As27–As30": 2.48, "As27–As41": 2.52, "As27–As48": 2.51}, "broken_bonds_angstrom": {"Ga18–As27": 4.49, "In19–As27": 3.59, "As27–Ga36": 3.99}}, {"eV_higher": 0.15, "net_spin_moment_mu_B": 0, "new_bonds_angstrom": {"As27–As48": 2.5, "As30–As48": 2.56, "As41–As48": 2.49}, "broken_bonds_angstrom": {"Ga40–As48": 4.57, "As48–In51": 3.58, "As48–Ga54": 3.97}}, {"eV_higher": 0.19, "net_spin_moment_mu_B": 0, "new_bonds_angstrom": {"In17–Ga38": 2.95, "As27–As30": 2.46, "As30–As41": 2.5, "As30–As48": 2.52}, "broken_bonds_angstrom": {"In17–As30": 3.7, "Ga22–As30": 4.65, "As30–Ga38": 3.97}}, {"eV_higher": 0.9, "net_spin_moment_mu_B": 0, "new_bonds_angstrom": {"As27–As41": 2.53, "As27–As48": 2.54}, "broken_bonds_angstrom": {"Ga18–As27": 4.16, "In19–As27": 3.81}}, {"eV_higher": 0.98, "net_spin_moment_mu_B": 0}]}}, {"charge": "0", "formation_energy_eV": {"HSE06": 3.57, "HISS": 4.31, "r²SCAN": 3.56}, "in_HSE06": {"net_spin_moment_mu_B": 1, "atoms": [{"atom": "As27", "bonds_angstrom": {"As48": 2.493, "Ga18": 2.494, "Ga36": 2.526, "In19": 2.653}, "bond_angles_degrees": [104.3, 104.9, 109.0, 110.8, 113.1, 114.0], "iao_charge": -0.06, "iao_charge_in_the_clean_stack": -0.17}, {"atom": "As48", "bonds_angstrom": {"As41": 2.472, "As27": 2.493, "As30": 2.54}, "bond_angles_degrees": [101.3, 105.2, 109.1], "iao_charge": 0.14, "iao_charge_in_the_clean_stack": -0.17}, {"atom": "As41", "bonds_angstrom": {"As48": 2.472, "Ga34": 2.513, "Ga50": 2.549, "In49": 2.675}, "bond_angles_degrees": [104.0, 105.1, 105.6, 110.4, 113.5, 117.2], "iao_charge": -0.06, "iao_charge_in_the_clean_stack": -0.17}, {"atom": "As30", "bonds_angstrom": {"Ga22": 2.518, "Ga38": 2.524, "As48": 2.54, "In17": 2.672}, "bond_angles_degrees": [104.1, 107.7, 109.5, 109.5, 112.5, 113.3], "iao_charge": -0.06, "iao_charge_in_the_clean_stack": -0.17}, {"atom": "Ga40", "bonds_angstrom": {"As32": 2.496, "As47": 2.506, "As31": 2.575, "In51": 2.992}, "bond_angles_degrees": [98.1, 100.9, 105.6, 108.3, 108.3, 134.0], "iao_charge": 0.01, "iao_charge_in_the_clean_stack": 0.11}, {"atom": "In51", "bonds_angstrom": {"As64": 2.734, "As59": 2.877, "As43": 2.897, "Ga40": 2.992}, "bond_angles_degrees": [80.5, 91.5, 92.1, 98.6, 101.6, 166.9], "iao_charge": 0.12, "iao_charge_in_the_clean_stack": 0.24}, {"atom": "Ga54", "bonds_angstrom": {"As62": 2.463, "As63": 2.485, "As45": 2.531}, "bond_angles_degrees": [104.6, 108.3, 111.3], "iao_charge": 0.04, "iao_charge_in_the_clean_stack": 0.11}], "distances_across_the_defect_angstrom": {"As48–As41": 2.47, "As27–As48": 2.49, "As48–As30": 2.54, "As27–As41": 3.84, "As41–As30": 3.98, "As27–As30": 4.1}, "new_bonds_angstrom": {"As27–As48": 2.49, "As30–As48": 2.54, "Ga40–In51": 2.99, "As41–As48": 2.47}, "broken_bonds_angstrom": {"Ga40–As48": 4.03, "As48–In51": 3.45, "As48–Ga54": 4.08}, "largest_move_of_a_host_atom_angstrom": {"within 5 Å": 2.52, "beyond": 0.21}, "hirshfeld_spins": {"Ga54": 0.2, "Ga40": 0.14, "In51": 0.08, "As62": 0.05}, "hyperfine_couplings_MHz": [{"atom": "Ga40", "isotope": "Ga-69", "isotropic": 995.1, "principal_values": [963.4, 968.3, 1053.7]}, {"atom": "Ga54", "isotope": "Ga-69", "isotropic": 814.9, "principal_values": [766.7, 770.3, 907.6]}, {"atom": "In51", "isotope": "In-115", "isotropic": -548.3, "principal_values": [-580.7, -570.8, -493.3]}, {"atom": "As62", "isotope": "As-75", "isotropic": 113.2, "principal_values": [97.9, 101.3, 140.5]}], "localised_orbitals": [{"eV": 0.26, "spin": "up", "filling": 1.0, "share_on_the_near_atoms": 0.42, "largest_shares": {"Ga54": 0.15, "Ga40": 0.12, "In51": 0.07, "As32": 0.04}}, {"eV": 0.81, "spin": "down", "filling": 0.0, "share_on_the_near_atoms": 0.45, "largest_shares": {"Ga54": 0.13, "Ga40": 0.13, "In51": 0.07, "As32": 0.04}}, {"eV": 1.24, "spin": "up", "filling": 0.0, "share_on_the_near_atoms": 0.51, "largest_shares": {"As48": 0.13, "As30": 0.09, "Ga54": 0.04, "As27": 0.04}}, {"eV": 1.3, "spin": "down", "filling": 0.0, "share_on_the_near_atoms": 0.49, "largest_shares": {"As48": 0.13, "As30": 0.09, "Ga54": 0.04, "As27": 0.04}}], "included_correction_for_periodic_images_eV": -0.01, "near_atoms_angstrom": {"As48": [0.03, -0.09, 0.12], "As30": [-1.37, 1.44, -1.35], "As41": [1.58, 1.41, 1.33], "As27": [1.61, -1.38, -1.31], "In51": [-0.76, -2.55, 2.41], "Ga22": [-2.77, -0.02, -2.85], "In19": [0.04, -2.93, -2.79], "Ga38": [-2.88, 2.85, 0.1], "In49": [-0.03, 2.86, 2.9], "Ga40": [-2.67, -3.08, 0.18], "Ga50": [2.88, -0.11, 2.9], "Ga18": [3.03, 0.08, -2.76], "Ga54": [-2.8, -0.14, 3.06], "Ga36": [2.92, -2.98, 0.14], "In17": [0.09, 2.9, -3.04], "Ga34": [3.04, 2.9, -0.06], "As31": [-4.08, -1.58, -1.37], "As59": [1.34, -1.6, 4.15], "As45": [-4.2, 1.32, 1.54], "As43": [1.4, -4.29, 1.56], "As62": [-1.55, 1.45, 4.47], "As32": [-1.54, -4.55, -1.49], "As64": [-1.59, -4.35, 4.29], "As63": [-4.34, -1.54, 4.42], "As47": [-4.33, -4.47, 1.45]}}, "change of HSE06's formation energy in a cell of twice the area, eV": 0.13, "higher_forms_without_the_electronic_search": {"HSE06": [{"eV_higher": 0.22, "net_spin_moment_mu_B": 1, "new_bonds_angstrom": {"As27–As41": 2.74}}], "r²SCAN": [{"eV_higher": 0.08, "net_spin_moment_mu_B": 1, "new_bonds_angstrom": {"As27–As48": 2.49, "As30–As48": 2.78, "Ga40–In51": 2.97, "As41–As48": 2.47}, "broken_bonds_angstrom": {"Ga40–As48": 3.92, "As48–In51": 3.18, "As48–Ga54": 4.48}}, {"eV_higher": 0.12, "net_spin_moment_mu_B": 1}, {"eV_higher": 0.29, "net_spin_moment_mu_B": 1, "new_bonds_angstrom": {"As27–As48": 2.45, "As41–As48": 2.46, "In51–Ga54": 3.05}, "broken_bonds_angstrom": {"Ga40–As48": 4.59, "As48–In51": 3.13, "As48–Ga54": 3.92}}, {"eV_higher": 0.39, "net_spin_moment_mu_B": 1, "new_bonds_angstrom": {"As29–As30": 2.65}}, {"eV_higher": 0.54, "net_spin_moment_mu_B": 1, "new_bonds_angstrom": {"As27–As48": 2.58}, "broken_bonds_angstrom": {"Ga18–As27": 4.04}}]}}, {"charge": "−1", "formation_energy_eV": {"HSE06": 3.88, "HISS": 4.71, "r²SCAN": 3.56}, "in_HSE06": {"net_spin_moment_mu_B": 0, "atoms": [{"atom": "As27", "bonds_angstrom": {"Ga18": 2.525, "Ga36": 2.526, "As41": 2.731, "In19": 2.825}, "bond_angles_degrees": [98.4, 99.3, 99.5, 104.5, 111.5, 142.4], "iao_charge": -0.01, "iao_charge_in_the_clean_stack": -0.17}, {"atom": "As48", "bonds_angstrom": {"Ga54": 2.451, "Ga40": 2.457, "In51": 2.596}, "bond_angles_degrees": [100.6, 100.6, 103.4], "iao_charge": -0.23, "iao_charge_in_the_clean_stack": -0.17}, {"atom": "As41", "bonds_angstrom": {"Ga50": 2.528, "Ga34": 2.55, "As27": 2.731, "In49": 2.882}, "bond_angles_degrees": [98.3, 99.3, 99.8, 102.6, 108.4, 145.5], "iao_charge": -0.04, "iao_charge_in_the_clean_stack": -0.17}, {"atom": "As30", "bonds_angstrom": {"Ga38": 2.416, "Ga22": 2.418, "In17": 2.604}, "bond_angles_degrees": [98.0, 104.9, 105.4], "iao_charge": -0.23, "iao_charge_in_the_clean_stack": -0.17}], "distances_across_the_defect_angstrom": {"As27–As41": 2.73, "As48–As30": 3.67, "As27–As48": 3.72, "As48–As41": 3.78, "As41–As30": 3.84, "As27–As30": 3.94}, "new_bonds_angstrom": {"As27–As41": 2.73}, "largest_move_of_a_host_atom_angstrom": {"within 5 Å": 0.69, "beyond": 0.33}, "localised_orbitals": [{"eV": -0.51, "spin": "both", "filling": 1.0, "share_on_the_near_atoms": 0.39, "largest_shares": {"As48": 0.08, "As30": 0.07, "As41": 0.04, "As31": 0.04}}, {"eV": -0.1, "spin": "both", "filling": 1.0, "share_on_the_near_atoms": 0.51, "largest_shares": {"As30": 0.21, "As48": 0.12, "As29": 0.04, "In51": 0.04}}, {"eV": 0.75, "spin": "both", "filling": 0.0, "share_on_the_near_atoms": 0.63, "largest_shares": {"As27": 0.19, "As41": 0.16, "In49": 0.09, "In19": 0.06}}], "included_correction_for_periodic_images_eV": 0.05, "near_atoms_angstrom": {"As41": [1.61, 0.94, 1.0], "As27": [1.66, -1.03, -0.89], "As48": [-1.39, -1.35, 1.21], "As30": [-1.45, 1.35, -1.27], "In19": [-0.03, -2.61, -2.52], "In49": [-0.06, 2.6, 2.66], "Ga18": [2.98, 0.15, -2.68], "Ga54": [-2.88, -0.21, 2.8], "Ga22": [-2.85, 0.2, -2.88], "In51": [-0.12, -2.95, 2.81], "Ga34": [3.0, 2.78, -0.09], "In17": [-0.13, 2.85, -2.94], "Ga38": [-2.95, 2.85, -0.11], "Ga40": [-2.88, -2.94, 0.08], "Ga50": [3.02, -0.16, 2.8], "Ga36": [3.0, -2.89, 0.17], "As31": [-4.19, -1.52, -1.54]}}, "change of HSE06's formation energy in a cell of twice the area, eV": 0.04, "higher_forms_without_the_electronic_search": {"HSE06": [{"eV_higher": 0.02, "net_spin_moment_mu_B": 2}], "r²SCAN": [{"eV_higher": 0.02, "net_spin_moment_mu_B": 0}, {"eV_higher": 0.28, "net_spin_moment_mu_B": 0, "new_bonds_angstrom": {"As27–As48": 2.5, "As30–As48": 2.56, "Ga40–In51": 2.8, "As41–As48": 2.48, "In51–Ga54": 2.79}, "broken_bonds_angstrom": {"Ga40–As48": 3.96, "As43–In51": 3.21, "As48–In51": 3.26, "As48–Ga54": 4.01}}, {"eV_higher": 0.48, "net_spin_moment_mu_B": 0, "new_bonds_angstrom": {"In19–As30": 2.74, "In19–As48": 2.79, "As27–As41": 2.58}, "broken_bonds_angstrom": {"As11–In19": 4.61, "In19–As32": 3.28}}]}}, {"charge": "−2", "formation_energy_eV": {"HSE06": 4.24, "HISS": 5.12, "r²SCAN": 3.71}, "in_HSE06": {"net_spin_moment_mu_B": 1, "atoms": [{"atom": "As27", "bonds_angstrom": {"Ga36": 2.464, "Ga18": 2.48, "In19": 2.638}, "bond_angles_degrees": [106.1, 106.4, 113.6], "iao_charge": -0.06, "iao_charge_in_the_clean_stack": -0.17}, {"atom": "As48", "bonds_angstrom": {"Ga54": 2.466, "Ga40": 2.468, "In51": 2.598}, "bond_angles_degrees": [100.2, 100.4, 103.5], "iao_charge": -0.21, "iao_charge_in_the_clean_stack": -0.17}, {"atom": "As41", "bonds_angstrom": {"Ga50": 2.471, "Ga34": 2.486, "In49": 2.654}, "bond_angles_degrees": [99.5, 101.0, 105.3], "iao_charge": -0.17, "iao_charge_in_the_clean_stack": -0.17}, {"atom": "As30", "bonds_angstrom": {"Ga22": 2.423, "Ga38": 2.428, "In17": 2.602}, "bond_angles_degrees": [98.4, 105.0, 105.8], "iao_charge": -0.21, "iao_charge_in_the_clean_stack": -0.17}], "distances_across_the_defect_angstrom": {"As27–As41": 3.38, "As48–As30": 3.6, "As48–As41": 3.73, "As27–As48": 3.8, "As41–As30": 3.8, "As27–As30": 4.07}, "largest_move_of_a_host_atom_angstrom": {"within 5 Å": 0.48, "beyond": 0.16}, "hirshfeld_spins": {"As27": 0.45, "As41": 0.11}, "hyperfine_couplings_MHz": [{"atom": "As27", "isotope": "As-75", "isotropic": 452.8, "principal_values": [295.5, 296.1, 766.9]}, {"atom": "As41", "isotope": "As-75", "isotropic": 359.6, "principal_values": [327.1, 330.5, 421.2]}, {"atom": "In49", "isotope": "In-115", "isotropic": 188.9, "principal_values": [169.2, 171.1, 226.3]}, {"atom": "As28", "isotope": "As-75", "isotropic": 26.5, "principal_values": [8.3, 9.0, 62.3]}], "localised_orbitals": [{"eV": -0.09, "spin": "up", "filling": 1.0, "share_on_the_near_atoms": 0.36, "largest_shares": {"As48": 0.08, "As41": 0.07, "As30": 0.05, "As32": 0.04}}, {"eV": 0.09, "spin": "up", "filling": 1.0, "share_on_the_near_atoms": 0.49, "largest_shares": {"As27": 0.1, "As41": 0.1, "As48": 0.09, "As30": 0.05}}, {"eV": 0.15, "spin": "up", "filling": 1.0, "share_on_the_near_atoms": 0.48, "largest_shares": {"As30": 0.19, "As48": 0.07, "As29": 0.05, "As27": 0.05}}, {"eV": 0.17, "spin": "down", "filling": 1.0, "share_on_the_near_atoms": 0.55, "largest_shares": {"As30": 0.22, "As48": 0.1, "As41": 0.04, "As29": 0.04}}, {"eV": 0.92, "spin": "down", "filling": 0.0, "share_on_the_near_atoms": 0.67, "largest_shares": {"As27": 0.36, "As41": 0.09}}], "included_correction_for_periodic_images_eV": 0.19, "near_atoms_angstrom": {"As41": [1.5, 1.1, 1.16], "As48": [-1.35, -1.31, 1.19], "As30": [-1.44, 1.32, -1.26], "As27": [1.63, -1.36, -1.16], "In49": [0.07, 2.7, 2.73], "In19": [0.02, -2.81, -2.68], "Ga54": [-2.83, -0.16, 2.8], "Ga18": [2.95, 0.07, -2.7], "Ga22": [-2.83, 0.16, -2.86], "In51": [-0.08, -2.9, 2.8], "Ga34": [2.94, 2.8, 0.05], "In17": [-0.11, 2.83, -2.92], "Ga38": [-2.91, 2.84, -0.07], "Ga40": [-2.85, -2.91, 0.07], "Ga50": [2.95, -0.01, 2.81], "Ga36": [2.99, -2.96, 0.11], "As31": [-4.21, -1.52, -1.53]}}, "change of HSE06's formation energy in a cell of twice the area, eV": 0.03}, {"charge": "−3", "formation_energy_eV": {"HSE06": 4.95, "HISS": 6.04, "r²SCAN": 4.24}, "in_HSE06": {"net_spin_moment_mu_B": 0, "atoms": [{"atom": "As27", "bonds_angstrom": {"Ga36": 2.422, "Ga18": 2.447, "In19": 2.588}, "bond_angles_degrees": [100.9, 102.1, 105.9], "iao_charge": -0.2, "iao_charge_in_the_clean_stack": -0.17}, {"atom": "As48", "bonds_angstrom": {"Ga54": 2.459, "Ga40": 2.48, "In51": 2.598}, "bond_angles_degrees": [99.7, 101.2, 104.0], "iao_charge": -0.19, "iao_charge_in_the_clean_stack": -0.17}, {"atom": "As41", "bonds_angstrom": {"Ga50": 2.459, "Ga34": 2.48, "In49": 2.604}, "bond_angles_degrees": [100.2, 102.4, 103.6], "iao_charge": -0.19, "iao_charge_in_the_clean_stack": -0.17}, {"atom": "As30", "bonds_angstrom": {"Ga38": 2.423, "Ga22": 2.428, "In17": 2.605}, "bond_angles_degrees": [97.7, 105.2, 106.1], "iao_charge": -0.21, "iao_charge_in_the_clean_stack": -0.17}], "distances_across_the_defect_angstrom": {"As27–As41": 3.39, "As48–As30": 3.55, "As27–As48": 3.64, "As48–As41": 3.7, "As41–As30": 3.76, "As27–As30": 3.93}, "largest_move_of_a_host_atom_angstrom": {"within 5 Å": 0.42, "beyond": 0.13}, "localised_orbitals": [{"eV": 0.02, "spin": "both", "filling": 1.0, "share_on_the_near_atoms": 0.4, "largest_shares": {"As48": 0.09, "As41": 0.08, "As31": 0.04, "As26": 0.04}}, {"eV": 0.18, "spin": "both", "filling": 1.0, "share_on_the_near_atoms": 0.41, "largest_shares": {"As48": 0.12, "As41": 0.07, "As30": 0.03, "As32": 0.03}}, {"eV": 0.41, "spin": "both", "filling": 1.0, "share_on_the_near_atoms": 0.58, "largest_shares": {"As30": 0.21, "As48": 0.11, "As41": 0.06, "In51": 0.04}}, {"eV": 0.56, "spin": "both", "filling": 1.0, "share_on_the_near_atoms": 0.59, "largest_shares": {"As27": 0.25, "As41": 0.1, "As28": 0.05, "As30": 0.04}}], "included_correction_for_periodic_images_eV": 0.43, "near_atoms_angstrom": {"As41": [1.42, 1.17, 1.21], "As48": [-1.36, -1.27, 1.2], "As27": [1.48, -1.32, -1.09], "As30": [-1.43, 1.32, -1.22], "Ga18": [2.88, -0.06, -2.65], "In19": [0.14, -2.85, -2.69], "In49": [0.1, 2.78, 2.78], "Ga54": [-2.85, -0.14, 2.8], "Ga22": [-2.81, 0.15, -2.84], "In51": [-0.07, -2.88, 2.77], "Ga34": [2.91, 2.8, 0.07], "In17": [-0.1, 2.8, -2.9], "Ga50": [2.92, 0.02, 2.79], "Ga40": [-2.83, -2.89, 0.05], "Ga38": [-2.92, 2.85, -0.07], "Ga36": [2.94, -2.93, -0.03], "As31": [-4.23, -1.51, -1.53]}}, "change of HSE06's formation energy in a cell of twice the area, eV": -0.03}], "charges_tried_and_not_held": {"r²SCAN": {"+4": "a hole lay in the stack's own filled states, wholly or in part"}}, "agreement_of_the_functionals": {"formation_energies_of_one_sign": "7 of 7"}, "run_times": ["r²SCAN relaxation in our DFT code, 74 runs (261 to 262 atoms): 156 to 2,749 s each on 16 vCPUs (AMD EPYC, AMD EPYC 9755, Intel Xeon, Intel Xeon 6975P-C).", "search of the defect's forms with the learned potential PET-MAD, 2 runs (261 atoms): 388 to 474 s each on 16 vCPUs (AMD EPYC).", "r²SCAN single point with a search for lower states in our DFT code, 10 runs (261 to 262 atoms): 114 to 468 s each on 32 vCPUs (AMD EPYC, AMD EPYC 9755, Intel Xeon).", "r²SCAN rough single points on the proposed forms in our DFT code, 5 runs (261 atoms): 185 to 618 s each on 16 vCPUs (AMD EPYC, Intel Xeon).", "relaxations with a learned potential, and not DFT, 12 runs (261 atoms): 5 to 14 s each on one shared H100.", "HSE06 relaxation in our DFT code, 13 runs (261 to 262 atoms): 330 to 851 s each on 32 vCPUs (AMD EPYC, AMD EPYC 9755, Intel Xeon).", "HSE06 single point with a search for lower states in our DFT code (262 atoms): 55 s on one H200.", "HSE06 single point with a search for lower states in our DFT code, 17 runs (261 atoms): 54 to 241 s each on one H100.", "HISS single point with a search for lower states in our DFT code, 8 runs (261 to 262 atoms): 70 to 74 s each on one H100.", "TASK single point with a search for lower states in our DFT code, 7 runs (261 atoms): 16 to 21 s each on one H100.", "TASK single point with a search for lower states in our DFT code (262 atoms): 143 s on 32 vCPUs (AMD EPYC).", "r²SCAN relaxation in our DFT code (262 atoms): 15 s on one H100.", "HSE06 relaxation in our DFT code (524 atoms): 81 s on one H200.", "HSE06 relaxation in our DFT code, 7 runs (523 atoms): 60 to 148 s each on one H100."]}